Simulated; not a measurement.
{"formula": "CuMnO3", "space_group": "P-1", "property": "refractive index and optical absorption", "method": {"name": "r²SCAN+U by independent particles, moved to HSE06's gap, without excitons, local fields, phonons or spin–orbit coupling", "program": "dft", "known_error": "We have no test on magnets, and in our tests on 54 other crystals with direct gaps over 1.2 eV, it missed the refractive index measured below the gap by 3% on average."}, "notes": ["HSE06 can hold up moments and open a false gap in a compound that is really a metal, as many with one d electron or a mixed valence are.", "The onsets share the error of HSE06's gap. In our tests on 44 magnetic insulators of 3d metals, HSE06 missed the measured gap, mostly an edge of absorption, by 0.7 eV on average, and was usually too wide.", "Coordinates of k are in the reciprocal axes of the conventional cell.", "The remaining notes are on the crystal's structure and ground state.", "r²SCAN binds monovalent Cu in oxides too weakly against divalent Cu and the metal, by about 0.1 eV for each Cu atom in our test against measurement. So it makes Cu₂O unstable against CuO and Cu, though the real one is stable.", "r²SCAN+U can choose the wrong magnetic order, or give one to a crystal that really has none."], "caution": "Some of these results are doubtful; see the notes after them.", "values": {"refractive_index_at_long_wavelengths": 2.6, "electronic_permittivity": 6.76, "refractive_index_at_589_nm": 2.85, "refractive_index_at_589_nm_by_polarisation": {"at 41° from c": 2.67, "at 37° from b": 2.9, "at 38° from a": 2.96}, "birefringence_at_long_wavelengths": 0.169, "birefringence_at_589_nm": 0.298, "abbe_number": null, "onset_of_direct_absorption_at_1_per_μm_eV": 2.47, "onset_above_band_gap_eV": 0.15, "onset_of_direct_absorption_at_10_per_μm_eV": 2.79, "direct_absorption_at_589_nm_per_μm": 0, "efficiency_of_an_ideal_solar_cell_0.5_μm_thick_by_direct_absorption_percent": 12.2}, "structure": {"cell": {"a": 4.806, "b": 4.93, "c": 5.175, "alpha": 65.58, "beta": 88.4, "gamma": 62.39}, "sites": [["Cu", "2i", 0.141, 0.2243, 0.4364], ["Mn", "2i", 0.3421, 0.8131, 0.0248], ["O", "2i", 0.0477, 0.002, 0.2417], ["O", "2i", 0.2947, 0.255, 0.7754], ["O", "2i", 0.4185, 0.3628, 0.2213]], "relaxed_in": "r²SCAN+U (U = 1.7 eV on Mn)", "starting_structure": "a calculated one from the Materials Project"}, "ground_state": {"method": "r²SCAN+U", "program": "dft", "energy_above_hull_meV_per_atom": 11, "magnetic_order": "ferrimagnetic"}, "notes_on_the_results": {"notes": ["Every transition is moved up by 2.16 eV, which makes the least direct gap 2.47 eV, as in HSE06. The band gap in HSE06 is 2.32 eV, and without phonons nothing is absorbed between the two.", "The transition across r²SCAN+U's least direct gap, at the zone-boundary point k = (0, 0.5, 0), is weak: its Kane energy 2|p|²/m is 0.18 eV, as a mean over polarisations. No transition at that point up to 3.0 eV higher has a mean Kane energy of 1 eV.", "Some polarisation reaches 1 per μm at 2.47 eV, and at 2.62 eV all of them do, a spread of 0.15 eV. The first polarisation lies at 47° from a and the last at 36° from c, 90° apart.", "Up to 9 eV, the mean ε₂, smoothed by 0.1 eV, has peaks of 3.6 at 3.3 eV and 10 at 5.8 eV.", "The mean index rises by 0.3205 from 656 to 486 nm, for an Abbe number of 5.8, which doesn't count, since the crystal absorbs at or near those wavelengths.", "Sunlight (AM1.5G) offers 8.6 mA/cm² above the band gap of 2.32 eV, of which a film 500 nm thick on a mirror, with no reflection at its front, absorbs 6.6 by direct transitions. With only the radiative loss of a perfect absorber with that gap, a film's efficiency would be 12.2%. That is as uncertain as the absorption near the edge.", "The shift exceeds the gap that it corrects, so the strength of the absorption near the edge is uncertain. Where that absorption is strong, the index is uncertain too, even at long wavelengths. In a magnet one shift for all transitions is crude, and those within an ion's own shell, which colour many such crystals, are missing.", "The remaining notes are on the crystal's structure and ground state.", "The crystal's relaxation began in space group R-3 with 10 atoms in the primitive cell, and didn't keep that symmetry.", "The gap depends on the magnetic order: on the k-points of the final runs in r²SCAN+U, an order with opposed spins at +17.7 meV per Cu or Mn atom has a gap about 0.5 eV wider than the given order's.", "The crystal has moments on Cu, which has no U, and in our tests on such compounds so narrow a gap in r²SCAN+U was typically a seventh of HSE06's."]}, "run_times": {"this_property": ["HSE06 single point with band energies (10 atoms, 80 k-points, bands at 7 k-points, spin-polarised): 34 s on 16 vCPUs (AMD EPYC).", "r²SCAN+U single point with independent-particle optics (10 atoms, 432 k-points, 89 bands, k·p interpolation between the k-points, spin-polarised): 61 s on 16 vCPUs (AMD EPYC).", "r²SCAN+U single point with independent-particle optics (10 atoms, 432 k-points, 1 k-point for the optics, 22 empty bands, spin-polarised): 58 s on 16 vCPUs (AMD EPYC).", "Together these used 41 vCPU-minutes."]}}